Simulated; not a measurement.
{"formula": "AgAuS", "space_group": "P2_1/m", "property": "band gap under pressure", "method": {"name": "r²SCAN+rVV10, from cells of slightly less and more volume with the shape and atoms relaxed, at 0 K", "program": "dft", "known_error": "In our tests of r²SCAN on nine mostly stiff crystals without moments, the gap's dE/d ln V was on average 1.0 eV from the measured one and its dE/dP 7 meV per GPa, though a soft crystal's error per GPa can be many times that."}, "notes": ["The slopes leave out spin–orbit coupling, which can change them.", "The remaining notes are on the crystal's structure and ground state.", "r²SCAN+rVV10 puts Cu's and Ag's filled d levels too high, so such a compound's gap is typically 0.6 to 1.1 eV too narrow, and can close.", "With spin–orbit coupling a gap in r²SCAN+rVV10 is usually too narrow, so it needn't be nearer the real one than the gap without."], "caution": "The crystal's structure or ground state is in some doubt; see the notes after the results.", "values": {"gap_slope_with_pressure_meV_per_GPa": -129, "gap_slope_with_log_volume_eV": 5.04, "least_direct_gap_slope_with_log_volume_eV": 5.04, "hydrostatic_bulk_modulus_GPa": 39.1}, "structure": {"cell": {"a": 4.086, "b": 5.931, "c": 5.744, "beta": 70.55}, "sites": [["Ag", "2a", 0, 0, 0], ["Au", "2c", 0, 0, 0.5], ["S", "2e", 0.3313, 0.25, 0.1965]], "relaxed_in": "r²SCAN+rVV10", "starting_structure": "a calculated one, made by putting other elements into a structure from the Materials Project or the Crystallography Open Database and relaxing it with the learned potential PET-OMat"}, "ground_state": {"method": "r²SCAN+rVV10", "program": "dft", "energy_above_hull_meV_per_atom": 69, "band_gap_eV": 0.42, "band_gap_with_spin_orbit_eV": 0.31, "magnetic_order": "none"}, "notes_on_the_results": {"notes": ["With 2% less and more volume (steps of 0.02 in ln V), and the shape and atoms relaxed, the pressure changes by +0.85 and −0.71 GPa, which is a bulk modulus of 39.1 GPa. Each 1% of volume changes a by 0.67%, b by 0.14% and c by 0.16%, and the angles too.", "The r²SCAN+rVV10 gap changes by −104 meV when squeezed and by +98 meV when stretched, so dE/d ln V is 5.04 eV and dE/dP is −128.9 meV per GPa.", "The gap stays direct, so the least direct gap has nearly the same slope.", "The remaining notes are on the crystal's structure and ground state.", "The crystal's relaxation moved far from the starting structure.", "The crystal's strongest bonds, judged by their lengths, formed layers before its relaxation, and now form a three-dimensional network.", "The crystal lies 69 meV per atom above another structure of this formula, one from our own calculations in space group Cc."]}, "run_times": {"this_property": ["r²SCAN+rVV10 relaxation in a fixed cell, 7 runs (6 atoms, 280 k-points): from 5 s (1 step) to 12 s (3 steps) on 16 vCPUs (AMD EPYC), summing to 64 s.", "r²SCAN+rVV10 single point with band energies, 3 runs (6 atoms): from 15 s (162 k-points, bands at 76 k-points) to 17 s (192 k-points, bands at 76 k-points) on 4 vCPUs (AMD EPYC), summing to 48 s.", "Together these used 20 vCPU-minutes."]}}